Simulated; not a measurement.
{"formula": "Au7Al5", "space_group": "C2/m", "property": "Bader charges", "method": {"name": "r²SCAN, with Bader's analysis of the density", "program": "our DFT code", "known_error": "In our tests on over 100 crystals, our DFT code's and VASP's mean charges of an element differed by 0.01 e in the median, and by about 0.3 e at most, in perchlorates, where our DFT code's match a calculation with all the electrons."}, "notes": ["Sites are numbered by element in the order of the structure's list, and are given only where an element's atoms differ by 0.05 e or more.", "A Bader charge is not an oxidation state: in a salt it's usually smaller, and in an alloy it also counts how the atoms share the space.", "Our own script averages the atoms' charges, and gives any maximum of the density on a bond between two like atoms of a non-metal or metalloid to those atoms.", "Electrons between the atoms, as in an electride, count as an atom's unless the density has a maximum there.", "The values leave out spin–orbit coupling."], "structure": {"cell": {"a": 13.238, "b": 3.368, "c": 10.653, "beta": 122}, "sites": [["Au", "2a", 0, 0, 0], ["Au", "4i", 0.1491, 0, 0.7836], ["Au", "4i", 0.1753, 0, 0.537], ["Au", "4i", 0.4464, 0, 0.7195], ["Al", "2d", 0, 0.5, 0.5], ["Al", "4i", 0.2053, 0, 0.2446], ["Al", "4i", 0.3532, 0, 0.0228]], "relaxed_in": "r²SCAN", "starting_structure": "a calculated one from the Alexandria database"}, "values": {"mean_charges_e": {"Au": -1.34, "Al": 1.88}, "charges_of_unlike_sites_e": {"Au1": -2.07, "Au2": -1.67, "Au3": -1.17, "Au4": -0.82, "Al1": 1.75, "Al2": 1.92, "Al3": 1.91}, "mean_basin_volumes_Å3": {"Au": 23.7, "Al": 7.0}}, "ground_state": {"method": "r²SCAN", "program": "our DFT code", "energy_above_hull_meV_per_atom": 64, "magnetic_order": "none"}, "run_times": {"this_property": ["Our DFT code, r²SCAN single point with Bader charges (12 atoms, 450 k-points): 15 s on 16 vCPUs (AMD EPYC)."]}}